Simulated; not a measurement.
{"step": "H in the O vacancy + H on a nearby anion → the vacancy + H₂, in a cell of charge +2", "site": "a vacancy of O", "place": "0.1 Å into the amorphous SiO₂ from interface 2, the first interface of SiO₂ with Hf₀.₅Zr₀.₅O₂", "stack": "Hf₀.₅Zr₀.₅O₂/SiO₂ on Si(001)", "series": ["the reactions of one O vacancy (at O259, a vacancy of O) in a stack of Hf₀.₅Zr₀.₅O₂/SiO₂ on Si(001), by the reagent"], "model": "The clean cell has 289 atoms and is 10.9 × 10.9 Å in the plane. It repeats 16 Å of Si, 6 Å of amorphous SiO₂, 10 Å of amorphous Hf₀.₅Zr₀.₅O₂ and 6 Å of amorphous SiO₂, with no vacuum. The cell is a periodic stack of 16 Å of Si(001), at its own r²SCAN lattice in the plane, and 10 Å of amorphous Hf₀.₅Zr₀.₅O₂, of about 7.5 g/cm³, with 6 Å of amorphous SiO₂ between them on each side. The channel's two faces have 24 Si–O and 4 Si–H bonds, and 2 Si–Si between their own atoms. The film has just enough oxygen to close every shell. The learned potentials NEP89 and PET-MAD melted the film and cooled it over about 160 ps, with restraints that kept the faces' chosen bonds, the layers and a small dipole, and kept it from crystallising. It was chosen from several such quenches for a clean gap and a weak field in the channel, in r²SCAN, as HfO₂/SiO₂ on Si(001), whose elements were then changed. r²SCAN made and undid 12 defects in it, to let it settle, and relaxed its atoms and its period. A real interface has many local structures, and this is only one model.", "method": "Plane-wave PAW DFT in our DFT code, with waves that fade out about a cutoff of 510 eV and end at 561, the one k-point (¼, ¼, ¼) and 0.01 eV of Gaussian smearing. A model of springs sketched routes for this step, with its possible partners and the sides from which they meet. A learned potential followed those, and proposed 3 routes. The meta-GGA r²SCAN took a single point at each one's top, and relaxed the ends of the lowest 1, with all atoms free in a fixed lattice. It ran a climbing-image nudged elastic band of five inner images on 1 of them. The screened hybrid HSE06 then relaxed that route's ends and band again. The values in the double range-separated hybrid HISS are single points on HSE06's structures. A charge's periodic images are removed by this study's own solution of Komsa and Pasquarello's model for layered dielectrics. A band edge is the bulk's in the same functional, lined up by the potential in its layer. Every functional's start, top and end were solved with a search for lower electronic states. This is one step at one site of one model, and another mechanism can be lower. The energies have no vibrations, tunnelling or temperature.", "known_errors": "Against 10 measured activation energies of H₂'s reaction with dangling bonds and of the H's loss, with zero-point terms, HSE06 was 0.35 eV off on average (16% of their size). That missed our marks, but beat predicting no change between like cases. The others' mean misses were: HISS 0.36 eV (17%), r²SCAN 0.39 eV (18%). At the Si and Ge of a channel, its barriers counted from H₂ in the gas were on average 0.33 eV too low (21%), and its energies to free an H atom 0.48 eV too high (18%). Some of the measured barriers count from H₂ dissolved in the oxide, which could move that first error by 0.1 eV (6%) either way. Those are all in Si, SiGe, SiC or SiO₂, and no other material's, passivant's or step's energy was checked. In 162 cases drawn at random, a wider search from another seed found a top over 0.1 eV lower in r²SCAN for 11, by up to 1.05 eV (65% of its barrier). In 124 cases, VASP's r²SCAN barrier on the same structures differed by 0.01 eV on average (0.9%).", "notes": ["In HSE06 the path passes a well of at least 0.38 eV, so it is more than one step, and only one of its tops was climbed."], "conventions": "The reaction energy is the end's less the start's. Each is this route's own local minimum, with the reactants or the products side by side, and their lowest form can lie well under it. Atoms keep their numbers in the clean stack, but for added ones and the site's own H, which follow those, and z runs across the layers. Each near atom is given in one periodic image, so a bond may cross the cell's edge. An IAO charge is an atom's charge in our DFT code's intrinsic atomic orbitals. This thin cell's gap is wider than the bulk's, so it can hold a carrier on atoms that it would leave in a thick layer.", "bonds_in_HSE06": {"broken": ["Si189–H290", "O195–H291"], "formed": ["O163–Si189", "H290–H291"]}, "barrier_eV": {"HSE06": 0.38, "HISS": 0.43, "r²SCAN": 0.35}, "reverse_barrier_eV": {"HSE06": 1.19, "HISS": 1.3, "r²SCAN": 1.23}, "reaction_energy_eV": {"HSE06": -0.81, "HISS": -0.87}, "agreement_of_the_functionals": {"spread_of_the_barrier": "0.08 eV, or 21% of HSE06's barrier", "all_give_the_reaction_energy_one_sign": true}, "paths": {"HSE06": {"distance_along_it_angstrom": [0.0, 1.13, 2.54, 3.81, 4.48, 4.73, 6.34], "uncorrected_energy_eV": [0.0, 0.38, -0.6, -0.86, -0.6, -0.48, -0.94], "lengths_angstrom": {"O163–Si189": [2.82, 2.05, 1.69, 1.69, 1.69, 1.7, 1.69], "Si189–H290": [1.54, 1.89, 3.17, 2.82, 3.03, 3.08, 2.75], "O195–H291": [0.97, 0.99, 1.01, 2.0, 1.51, 1.23, 2.47], "Hf253–H290": [3.54, 3.3, 2.53, 3.22, 2.95, 2.92, 3.63], "Zr260–H290": [2.41, 2.48, 1.97, 2.22, 2.08, 2.0, 2.3], "H290–H291": [1.89, 1.61, 1.35, 0.77, 0.82, 0.99, 0.76]}}, "r²SCAN": {"distance_along_it_angstrom": [0.0, 1.12, 1.97, 2.64, 3.28, 4.58, 4.72], "uncorrected_energy_eV": [0.0, 0.35, -0.49, -0.56, -0.67, -1.0, -1.0], "lengths_angstrom": {"O163–Si189": [2.81, 2.06, 1.7, 1.69, 1.69, 1.69, 1.69], "Si189–H290": [1.54, 1.88, 2.88, 3.11, 3.0, 2.73, 2.74], "O195–H291": [0.98, 1.0, 1.06, 1.04, 1.56, 2.39, 2.47], "Hf253–H290": [3.53, 3.3, 3.03, 2.66, 2.95, 3.58, 3.64], "Zr260–H290": [2.38, 2.46, 1.98, 1.97, 2.09, 2.29, 2.3], "H290–H291": [1.89, 1.61, 1.25, 1.28, 0.81, 0.76, 0.76]}}}, "hydrogen's_vibrations_in_r²SCAN": {"moving_atoms_with_all_others_held": ["H290", "H291"], "harmonic_modes_per_cm": {"start": [764, 850, 858, 923, 1884, 3422], "top": [559, 862, 936, 1016, 1070, 2969], "end": [283, 338, 363, 683, 1029, 4139]}, "note": "The top's unstable mode needs atoms that are held here, so it isn't among these, and the top's zero-point term keeps a mode too many.", "zero_point_energy_to_add_eV": {"barrier": {"H": -0.08, "D": -0.057}, "reverse_barrier": {"H": 0.036, "D": 0.025}, "reaction_energy": {"H": -0.116, "D": -0.082}}}, "rates": {"about": "Estimates as (kT/h) exp(−barrier/kT), with any zero-point term above, and with no entropy or tunnelling. They are for atoms that already lie as at that end, so the supply of a reactant isn't in them. A barrier under 0.15 eV has none, nor has a path with no top between its ends, or an end that is held or that lies over a dip. The isotope ratio is from the harmonic partition functions of the modes above. An error of 0.1 eV is a factor of 18 at 125 °C, and of 6 at 400 °C.", "forward at 125 °C": {"log10_per_second": {"HSE06": 9.1, "HISS": 8.5, "r²SCAN": 9.5}, "spread_in_decades": 1.0, "rate_over_that_with_D_for_every_moving_H": 1.9}, "forward at 400 °C": {"log10_per_second": {"HSE06": 10.9, "HISS": 10.5, "r²SCAN": 11.1}, "spread_in_decades": 0.6, "rate_over_that_with_D_for_every_moving_H": 1.4}, "reverse at 125 °C": {"log10_per_second": {"HSE06": -2.6, "HISS": -4.0, "r²SCAN": -3.1}, "spread_in_decades": 1.4, "rate_over_that_with_D_for_every_moving_H": 1.1}, "reverse at 400 °C": {"log10_per_second": {"HSE06": 4.0, "HISS": 3.1, "r²SCAN": 3.7}, "spread_in_decades": 0.9, "rate_over_that_with_D_for_every_moving_H": 1.2}}, "electrons_in_HSE06": {"gap of Si, eV": 1.13, "start": {"iao_charges": {"H290": -0.29, "H291": 0.38, "Si189": 1.62, "Zr260": 1.64, "Hf253": 1.57, "O195": -0.78}}, "top": {"iao_charges": {"H290": -0.37, "H291": 0.35, "Si189": 1.68, "Zr260": 1.65, "Hf253": 1.58, "O195": -0.79}, "localised orbitals over the valence edge of Si": [{"eV": 2.09, "spin": "both", "filling": 0.0, "largest_shares": {"Zr260": 0.16, "Zr230": 0.07, "Zr144": 0.06, "Zr208": 0.05}}]}, "end": {"iao_charges": {"H290": 0.02, "H291": 0.05, "Si189": 1.77, "Zr260": 1.64, "Hf253": 1.58, "O195": -0.83}, "localised orbitals over the valence edge of Si": [{"eV": 2.05, "spin": "both", "filling": 0.0, "largest_shares": {"Zr260": 0.26, "Zr230": 0.1, "O221": 0.04}}]}}, "ends_in_HSE06": {"start": [{"atom": "H290", "bonds_angstrom": {"Si189": 1.542, "Zr260": 2.406}, "bond_angles_degrees": [156.1]}, {"atom": "H291", "bonds_angstrom": {"O195": 0.974}}, {"atom": "Si189", "bonds_angstrom": {"H290": 1.542, "O156": 1.581, "O262": 1.609, "O121": 1.612}, "bond_angles_degrees": [100.3, 105.7, 108.2, 110.3, 115.5, 115.7]}, {"atom": "Zr260", "bonds_angstrom": {"O221": 1.876, "O190": 2.026, "O249": 2.041, "O183": 2.051, "O158": 2.375, "H290": 2.406}}, {"atom": "Hf253", "bonds_angstrom": {"O197": 1.965, "O231": 2.005, "O179": 2.068, "O121": 2.072, "O195": 2.236, "O244": 2.377}}, {"atom": "O195", "bonds_angstrom": {"H291": 0.974, "Hf253": 2.236, "Zr144": 2.318, "Hf182": 2.427}, "bond_angles_degrees": [89.6, 93.4, 106.4, 117.1, 120.9, 127.7]}], "end": [{"atom": "H290", "bonds_angstrom": {"H291": 0.761, "Zr260": 2.304}, "bond_angles_degrees": [85.9]}, {"atom": "H291", "bonds_angstrom": {"H290": 0.761}}, {"atom": "Si189", "bonds_angstrom": {"O262": 1.581, "O156": 1.586, "O121": 1.611, "O163": 1.69}, "bond_angles_degrees": [93.9, 99.2, 110.1, 112.0, 117.2, 123.1]}, {"atom": "Zr260", "bonds_angstrom": {"O221": 1.891, "O190": 2.03, "O183": 2.031, "O249": 2.062, "O158": 2.299, "H290": 2.304}}, {"atom": "Hf253", "bonds_angstrom": {"O197": 1.993, "O195": 2.047, "O231": 2.054, "O179": 2.072, "O121": 2.188, "O244": 2.417}}, {"atom": "O195", "bonds_angstrom": {"Hf253": 2.047, "Zr144": 2.155, "Hf182": 2.334}, "bond_angles_degrees": [95.7, 121.3, 129.1]}]}, "near_atoms_in_HSE06_angstrom": {"start": {"H291": [-0.2, 0.02, 0.0], "O195": [-0.27, -0.07, 0.97], "H290": [0.82, 0.22, -1.58], "O164": [-1.66, -1.0, -1.17], "O121": [1.64, -1.6, -0.21], "Hf253": [1.72, -0.78, 1.69], "Hf182": [-2.3, -1.38, 0.67], "Si189": [1.35, -1.22, -1.75], "Zr260": [0.93, 2.56, -1.04], "O158": [0.03, 2.78, 1.15], "Zr144": [-1.34, 1.55, 2.23], "O190": [-1.0, 2.42, -1.63], "O262": [0.22, -2.09, -2.48], "O263": [-2.12, -0.43, 2.55], "Si138": [-1.35, -1.67, -2.63], "O183": [2.42, 2.52, 0.37], "O179": [2.25, 0.99, 2.62], "O231": [3.56, -0.41, 0.98], "O156": [2.64, -1.09, -2.66], "O197": [1.96, -2.69, 2.08], "O221": [1.92, 2.51, -2.63], "O244": [1.0, -0.84, 3.96], "O163": [1.56, -3.97, -1.18], "Hf285": [3.91, 1.62, 1.43], "O237": [0.38, 1.32, -4.32], "Zr216": [2.71, -3.89, 0.42], "O249": [0.53, 4.55, -0.79], "Si217": [1.66, 2.32, -4.24], "Si269": [0.38, -4.91, -1.64], "Hf268": [1.62, -2.87, 4.11], "Si254": [4.12, -1.46, -3.22], "O149": [3.46, -1.41, 4.01]}, "top, those over 0.1 Å from the start": {"H291": [0.0, 0.0, 0.0], "H290": [0.9, 0.02, -1.33], "O164": [-1.78, -0.95, -1.21], "O121": [1.58, -1.86, -0.04], "Si189": [1.35, -1.79, -1.64], "O190": [-1.02, 2.52, -1.61], "O262": [0.05, -2.19, -2.46], "Si138": [-1.47, -1.64, -2.64], "O156": [2.6, -1.45, -2.54], "O197": [2.05, -2.67, 2.19], "O163": [1.57, -3.8, -1.36], "O249": [0.61, 4.61, -0.8], "Si254": [4.1, -1.55, -3.18]}, "end, those over 0.1 Å from the start": {"H291": [0.38, 0.34, -1.24], "O195": [-0.28, -0.05, 1.1], "H290": [0.95, 0.45, -1.74], "O121": [1.55, -1.85, -0.22], "Hf253": [1.58, -0.7, 1.64], "Hf182": [-2.21, -1.29, 0.68], "Si189": [1.45, -2.26, -1.77], "O190": [-1.0, 2.58, -1.62], "O262": [0.08, -2.3, -2.56], "O231": [3.45, -0.36, 0.86], "O156": [2.56, -1.54, -2.65], "O163": [1.64, -3.91, -1.47], "Zr216": [2.71, -3.81, 0.51], "O249": [0.62, 4.66, -0.79], "Si269": [0.35, -4.91, -1.74], "Si254": [4.11, -1.59, -3.19]}}, "run_times": ["r²SCAN relaxation in our DFT code (289 atoms): 153 s on 16 vCPUs (AMD EPYC).", "r²SCAN single point with a search for lower states in our DFT code (289 atoms): 189 s on 32 vCPUs (AMD EPYC).", "sketches of the reaction's routes from a model of springs: 4 s on 2 vCPUs (AMD EPYC).", "searches for saddles and their ends with a learned potential, and not DFT (290 atoms): 147 s on one shared H100.", "r²SCAN single point in our DFT code, 3 runs (290 atoms): 154 to 247 s each on 16 vCPUs (Intel Xeon).", "r²SCAN relaxation of a reaction's end in our DFT code, 2 runs (290 atoms): 251 to 610 s each on 16 vCPUs (AMD EPYC, Intel Xeon).", "r²SCAN elastic band in our DFT code (290 atoms): 3,389 s on 32 vCPUs (Intel Xeon).", "r²SCAN single point with a search for lower states in our DFT code, 3 runs (290 atoms): 20 to 22 s each on one H100.", "HSE06 relaxation in our DFT code (289 atoms): 484 s on 32 vCPUs (AMD EPYC).", "HSE06 single point with a search for lower states in our DFT code (289 atoms): 1,316 s on 32 vCPUs (AMD EPYC).", "HSE06 relaxation of a reaction's end in our DFT code, 2 runs (290 atoms): 29 to 38 s each on one H100.", "HSE06 elastic band in our DFT code (290 atoms): 214 s on one H100.", "HSE06 single point with a search for lower states in our DFT code, 3 runs (290 atoms): 71 to 80 s each on one H100.", "HISS single point with a search for lower states in our DFT code, 3 runs (290 atoms): 90 to 104 s each on one H100.", "HISS single point with a search for lower states in our DFT code (289 atoms): 1,552 s on 32 vCPUs (AMD EPYC).", "r²SCAN displacements of hydrogen in our DFT code, 3 runs (290 atoms): 1,042 to 2,249 s each on 16 vCPUs (Intel Xeon)."]}